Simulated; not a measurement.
{"material": "amorphous SiO₂/largely crystalline HfO₂ with an oxide layer of 75% La and 25% Sn", "family": "dipole layers between amorphous silica and largely crystalline hafnia", "design": {"dopant": "Sn", "codopant": "La", "share": 75}, "added_cations_1e14_per_cm2": {"La": 5.44, "Sn": 1.81}, "method": "Learned potentials made this structure. NEP89 quenched the two films, and PET-MAD relaxed them, and then, with every mass set to 25 u, melted the middle of the stack at 5000 K, held it at 3200 K for 4.5 ps, cooled it to 1400 K in 9 ps and then to 100 K, and relaxed it. r²SCAN at 500 eV (PAW, Γ point, dipole correction) then relaxed it for up to 12 steps, towards 0.12 eV/Å. Atoms tagged 0 stayed where the potentials put them, and those tagged 2 moved as one body. The undoped stacks' and crystalline oxides' values were calculated beforehand in the DFT code, with the same PAW files. A threshold shift is the vacuum step of a blank, which is the same stack with a layer of HfO₂, less this stack's.", "check_against_measurements": "This method missed its check: for six elements, differences between mean shifts were 0.32 V off, where 0.25 was allowed and predicting no change gives 0.44. That supports a large change's direction, and not its size. The other quantities are unchecked. No measured shift was compared for Sn.", "limits": "There is no silicon channel, gate metal or fixed charge, and the layer was put at the interface by hand. The potentials have no explicit long-range electrostatics. PET-MAD's energies favour large dipoles more than r²SCAN's do, so it probably exaggerates differences between layers. The slab's free faces can set its gap. The melt's height is fixed by an assumed volume for each oxide, which the added thickness mostly repeats.", "note": "This is one small glass. Its step scatters from glass to glass by 0.6 to 1.2 V, depending on the layer, so only the mean of many is a prediction. A state's shares are as the DFT code divides it among the atoms, and another division would give other shares.", "zero_of_the_shifts": "The blank only adds HfO₂ to HfO₂, which should shift nothing, yet its vacuum step lies 0.26 ± 0.05 V from that of the stack with no layer, for an unknown cause. So the zero of these shifts is unsure by about that much, and those from the blank were mostly more negative than the measured ones.", "threshold_shift_of_all_cells_V": {"mean": -0.511, "standard_error": 0.065, "cells": 123, "mean_from_the_stack_with_no_layer": -0.237}, "r2SCAN": {"vacuum_step_hafnia_less_silica_eV": -2.387, "slab_gap_eV": 3.17, "highest_filled_state_shares": {"O": 0.95, "Si": 0.04, "Hf": 0.0, "La": 0.01, "Sn": 0.0}, "lowest_empty_state_shares": {"O": 0.5, "Si": 0.0, "Hf": 0.24, "La": 0.02, "Sn": 0.24}, "threshold_shift_V": 1.371, "largest_force_left_eV_per_angstrom": 0.766, "dopants": {"La": {"effective_coordination_number": 5.08, "oxygen_bond_angstrom": 2.419, "share_of_its_oxygens_on_Si": 0.44, "share_of_its_oxygens_on_Hf": 0.52}, "Sn": {"effective_coordination_number": 5.15, "oxygen_bond_angstrom": 2.027, "share_of_its_oxygens_on_Si": 0.27, "share_of_its_oxygens_on_Hf": 0.55}}, "Si_O_Si_bridges": 44, "oxygens_on_one_Si": 9, "O_O_bonds": 0}, "structure_from_the_learned_potentials": {"cell_angstrom": [10.5, 10.5, 30.0], "elements": "O Si O O O Si Si Si Si O O Si O O O O Si O O O O O O Si O Si O O O O O Si O O O O Si O O Si O O Si O Si Si O O O Si Si Si Si O Si Si O Si O O O Si Si O O O O O O O O O O Hf O O O Hf Hf Hf O O O Hf O O O O Hf Hf Hf Hf O Hf Hf O O O O O Hf Hf O O O Hf Hf Hf O O O O O O O Hf O O O O O O O Hf O O Hf Hf Hf O O Hf O O O O Hf O O O O O O Hf O O La La O O O La La Sn O O O O O O La O O La Sn", "tags": "100111011111110000011000110101110111101010111000010100011101000001110001222211122121211111112122112221212221222211121112211212122111221122112212111111111111111111111", "positions_angstrom": [[0.918, 6.618, 12.823], [4.524, 10.298, 6.056], [1.972, 4.996, 6.601], [3.164, 10.324, 10.072], [1.029, 2.53, 12.574], [4.87, 5.509, 13.904], [3.104, 3.962, 7.172], [10.036, 6.104, 12.065], [5.93, 9.526, 11.313], [0.991, 8.89, 10.124], [8.633, 6.505, 12.828], [0.767, 2.385, 14.155], [6.05, 6.08, 12.978], [9.712, 2.218, 10.667], [4.598, 0.019, 7.693], [3.506, 0.895, 5.392], [0.924, 6.164, 7.067], [7.426, 4.479, 6.449], [9.435, 8.549, 8.765], [1.464, 3.487, 10.17], [6.871, 8.211, 11.705], [1.912, 10.171, 6.997], [0.801, 6.593, 8.636], [9.848, 1.529, 6.4], [2.554, 8.903, 14.744], [7.196, 6.636, 11.983], [3.828, 8.836, 5.831], [7.32, 2.854, 10.622], [4.62, 3.964, 6.505], [3.381, 7.078, 19.21], [2.757, 5.496, 11.141], [0.066, 7.728, 9.522], [3.237, 8.404, 8.35], [5.186, 5.868, 15.459], [3.64, 9.589, 18.909], [3.455, 6.321, 13.586], [2.205, 9.406, 11.025], [7.57, 10.186, 7.649], [8.392, 1.186, 12.59], [2.565, 8.672, 6.876], [9.788, 1.924, 14.597], [9.697, 3.078, 6.806], [8.272, 1.404, 10.957], [2.883, 8.04, 11.642], [2.502, 6.604, 12.27], [2.15, 1.126, 6.275], [9.974, 0.565, 7.713], [9.91, 5.659, 6.683], [6.497, 2.114, 7.036], [2.965, 4.142, 10.2], [7.138, 0.727, 6.465], [8.579, 0.903, 14.181], [8.919, 4.444, 7.154], [8.658, 4.427, 8.773], [4.135, 9.626, 8.978], [7.334, 4.268, 9.73], [5.376, 9.074, 9.839], [0.321, 3.17, 11.264], [6.092, 4.233, 8.651], [4.798, 9.942, 12.419], [2.488, 2.455, 7.171], [8.942, 10.105, 8.531], [6.124, 3.7, 7.107], [1.508, 7.546, 6.393], [8.492, 1.073, 5.62], [7.213, 5.575, 10.725], [8.712, 0.157, 9.997], [9.868, 6.919, 10.704], [3.309, 4.565, 8.637], [6.03, 0.002, 5.52], [0.724, 1.404, 5.543], [4.046, 3.188, 10.887], [3.617, 2.86, 22.79], [5.367, 3.977, 23.071], [0.12, 5.387, 22.589], [5.36, 5.348, 24.54], [0.46, 7.241, 19.674], [7.129, 0.325, 20.479], [8.826, 2.864, 19.155], [7.12, 1.394, 24.181], [7.118, 0.137, 22.599], [0.172, 1.956, 19.019], [1.866, 0.098, 24.553], [5.328, 2.931, 19.071], [7.114, 8.111, 22.782], [5.332, 9.496, 20.91], [1.892, 9.525, 20.915], [10.472, 4.485, 18.808], [1.88, 8.51, 19.012], [3.637, 0.415, 20.452], [10.407, 5.529, 20.493], [1.962, 3.065, 19.198], [3.605, 5.388, 22.589], [0.006, 4.232, 16.629], [8.87, 3.976, 23.074], [8.864, 5.35, 24.541], [5.409, 8.735, 17.114], [8.652, 6.704, 20.318], [8.872, 0.098, 24.551], [5.367, 0.098, 24.554], [5.364, 9.228, 23.081], [5.324, 8.23, 19.195], [3.614, 0.136, 22.597], [3.568, 1.794, 18.792], [0.119, 2.861, 22.792], [3.61, 6.639, 24.175], [1.868, 3.978, 23.078], [0.179, 0.51, 20.517], [0.119, 0.138, 22.593], [0.113, 8.112, 22.785], [5.371, 2.541, 24.6], [1.86, 7.791, 24.604], [8.857, 4.186, 20.909], [5.372, 6.815, 20.827], [5.373, 4.192, 20.926], [3.618, 1.391, 24.181], [8.843, 3.292, 17.088], [3.735, 4.291, 19.003], [1.571, 7.976, 17.108], [1.87, 2.54, 24.608], [5.365, 7.788, 24.603], [5.506, 3.265, 17.077], [7.225, 1.267, 14.97], [7.112, 6.641, 24.17], [0.157, 9.734, 18.932], [7.11, 5.387, 22.585], [6.969, 5.597, 20.417], [8.865, 9.229, 23.077], [0.119, 1.39, 24.181], [0.976, 3.831, 14.863], [1.83, 3.477, 17.25], [9.114, 8.376, 19.209], [7.121, 2.862, 22.787], [8.86, 7.791, 24.601], [7.171, 9.284, 19.123], [1.845, 4.569, 20.809], [1.863, 9.229, 23.078], [3.613, 8.111, 22.79], [7.125, 4.12, 19.015], [4.68, 3.929, 13.812], [1.864, 5.349, 24.551], [8.868, 2.541, 24.607], [8.953, 9.498, 20.939], [0.113, 6.643, 24.174], [6.631, 0.497, 11.09], [9.626, 5.913, 16.156], [5.391, 2.122, 12.35], [3.68, 7.632, 16.142], [8.842, 8.526, 17.226], [10.097, 4.537, 11.802], [1.869, 1.352, 14.752], [3.62, 2.927, 15.771], [10.327, 8.12, 15.519], [3.766, 5.575, 20.52], [4.422, 1.236, 14.359], [6.462, 6.563, 18.577], [1.949, 1.61, 20.76], [8.965, 9.904, 14.74], [1.767, 10.325, 12.26], [5.414, 1.492, 20.577], [7.07, 5.061, 16.809], [7.223, 1.486, 18.699], [8.831, 1.488, 20.705], [7.202, 10.259, 16.73], [3.081, 10.461, 13.723]]}, "structure_after_r2SCAN": {"cell_angstrom": [10.5, 10.5, 30.0], "elements": "O Si O O O Si Si Si Si O O Si O O O O Si O O O O O O Si O Si O O O O O Si O O O O Si O O Si O O Si O Si Si O O O Si Si Si Si O Si Si O Si O O O Si Si O O O O O O O O O O Hf O O O Hf Hf Hf O O O Hf O O O O Hf Hf Hf Hf O Hf Hf O O O O O Hf Hf O O O Hf Hf Hf O O O O O O O Hf O O O O O O O Hf O O Hf Hf Hf O O Hf O O O O Hf O O O O O O Hf O O La La O O O La La Sn O O O O O O La O O La Sn", "tags": "100111011111110000011000110101110111101010111000010100011101000001110001222211122121211111112122112221212221222211121112211212122111221122112212111111111111111111111", "positions_angstrom": [[0.95, 6.697, 12.702], [4.524, 10.298, 6.056], [1.972, 4.996, 6.601], [3.129, 10.326, 10.05], [1.102, 2.502, 12.698], [4.924, 5.714, 13.93], [3.104, 3.962, 7.172], [10.053, 6.111, 12.051], [5.96, 9.614, 11.315], [0.977, 8.816, 10.17], [8.621, 6.487, 12.788], [0.803, 2.302, 14.273], [6.015, 6.1, 12.825], [9.781, 2.252, 10.703], [4.598, 0.019, 7.693], [3.506, 0.895, 5.392], [0.924, 6.164, 7.067], [7.426, 4.479, 6.449], [9.435, 8.549, 8.765], [1.569, 3.441, 10.289], [6.902, 8.291, 11.712], [1.912, 10.171, 6.997], [0.801, 6.593, 8.636], [9.848, 1.529, 6.4], [2.858, 8.874, 14.664], [7.21, 6.694, 11.918], [3.828, 8.836, 5.831], [7.357, 2.927, 10.588], [4.62, 3.964, 6.505], [3.707, 8.017, 19.21], [2.781, 5.578, 11.049], [0.037, 7.695, 9.524], [3.237, 8.404, 8.35], [5.363, 6.415, 15.336], [4.048, 10.561, 18.967], [3.444, 6.279, 13.534], [2.208, 9.378, 11.002], [7.57, 10.186, 7.649], [8.319, 1.436, 12.551], [2.565, 8.672, 6.876], [9.685, 2.324, 14.577], [9.697, 3.078, 6.806], [8.288, 1.5, 10.902], [2.983, 8.077, 11.629], [2.54, 6.637, 12.218], [2.15, 1.126, 6.275], [9.974, 0.565, 7.713], [9.91, 5.659, 6.683], [6.497, 2.114, 7.036], [3.03, 4.179, 10.221], [7.138, 0.727, 6.465], [8.504, 1.296, 14.125], [8.919, 4.444, 7.154], [8.658, 4.427, 8.773], [4.135, 9.626, 8.978], [7.334, 4.322, 9.703], [5.37, 9.118, 9.871], [0.407, 3.151, 11.366], [6.092, 4.233, 8.651], [4.861, 10.058, 12.463], [2.488, 2.455, 7.171], [8.942, 10.105, 8.531], [6.124, 3.7, 7.107], [1.508, 7.546, 6.393], [8.492, 1.073, 5.62], [7.214, 5.651, 10.65], [8.721, 0.216, 9.984], [9.808, 6.846, 10.657], [3.309, 4.565, 8.637], [6.03, 0.002, 5.52], [0.724, 1.404, 5.543], [4.179, 3.339, 10.969], [3.997, 3.897, 22.775], [5.747, 5.014, 23.056], [0.5, 6.424, 22.574], [5.74, 6.384, 24.525], [0.863, 8.245, 19.754], [7.527, 1.266, 20.428], [9.196, 3.808, 19.072], [7.5, 2.431, 24.166], [7.498, 1.174, 22.584], [0.578, 2.932, 18.898], [2.246, 1.134, 24.538], [5.689, 3.858, 19.072], [7.494, 9.148, 22.767], [5.732, 10.486, 20.917], [2.268, 10.584, 20.929], [10.964, 5.431, 18.771], [2.255, 9.531, 19.056], [4.009, 1.419, 20.452], [10.793, 6.488, 20.446], [2.326, 4.109, 19.173], [3.985, 6.424, 22.575], [0.575, 5.008, 16.503], [9.25, 5.012, 23.059], [9.244, 6.387, 24.526], [5.569, 9.348, 17.127], [9.026, 7.632, 20.228], [9.252, 1.135, 24.536], [5.747, 1.135, 24.539], [5.744, 10.265, 23.066], [5.66, 9.138, 19.228], [3.994, 1.173, 22.582], [3.909, 2.737, 18.715], [0.499, 3.897, 22.777], [3.99, 7.676, 24.16], [2.248, 5.015, 23.063], [0.562, 1.544, 20.488], [0.499, 1.175, 22.578], [0.493, 9.149, 22.77], [5.751, 3.577, 24.586], [2.24, 8.828, 24.59], [9.234, 5.164, 20.857], [5.752, 7.79, 20.847], [5.758, 5.168, 20.936], [3.998, 2.428, 24.166], [9.229, 4.401, 17.034], [4.146, 5.251, 19.043], [1.97, 9.106, 17.195], [2.25, 3.577, 24.593], [5.745, 8.825, 24.588], [5.798, 4.049, 17.077], [7.124, 1.686, 14.872], [7.492, 7.678, 24.155], [0.523, 10.731, 18.954], [7.49, 6.423, 22.57], [7.345, 6.526, 20.357], [9.245, 10.265, 23.062], [0.499, 2.426, 24.166], [1.334, 3.606, 15.096], [2.452, 4.646, 17.21], [9.53, 9.316, 19.215], [7.501, 3.898, 22.772], [9.24, 8.827, 24.587], [7.514, 10.159, 19.081], [2.238, 5.559, 20.817], [2.243, 10.265, 23.063], [3.993, 9.148, 22.776], [7.467, 5.003, 18.988], [4.875, 4.124, 14.125], [2.244, 6.385, 24.536], [9.248, 3.578, 24.593], [9.289, 10.497, 20.926], [0.493, 7.679, 24.16], [6.644, 0.583, 11.077], [10.852, 6.743, 15.794], [5.516, 2.289, 12.448], [3.864, 7.916, 16.414], [9.278, 9.201, 17.265], [10.192, 4.525, 11.913], [1.537, 0.936, 14.816], [3.861, 3.064, 15.95], [10.914, 9.083, 15.426], [4.165, 6.545, 20.532], [4.177, 1.486, 14.26], [6.715, 7.379, 18.574], [2.326, 2.664, 20.721], [8.903, 10.332, 14.733], [1.73, 10.261, 12.26], [5.79, 2.46, 20.552], [7.277, 5.785, 16.718], [7.647, 2.394, 18.685], [9.234, 2.486, 20.667], [7.441, 10.665, 16.646], [3.12, 10.492, 13.626]]}, "run_times": ["melt and quench of 2 cells with the learned potential PET-MAD, 64 runs (165 atoms): 2,073 to 5,273 s each on 4 vCPUs (AMD EPYC, Intel Xeon).", "r²SCAN relaxation, 128 runs (165 atoms): 131 to 2,076 s each on 16 vCPUs (AMD EPYC, Intel Xeon).", "HSE06 single point, 4 runs (165 atoms): 405 to 463 s each on 16 vCPUs (AMD EPYC)."]}